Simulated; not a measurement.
{"formula": "NiRh2S4", "space_group": "Fd-3m", "property": "pair of antisites", "of": {"defect": "Ni and Rh on each other's sites", "charge": 0}, "method": {"name": "r²SCAN supercell, relaxed in a fixed cell", "program": "dft", "known_error": "It wasn't checked against measurement; in our tests larger cells changed it by up to 0.52 eV, and may change it by more where the two atoms aren't neighbours or leave their sites."}, "notes": ["Two nearby atoms of unlike elements, from among Ni and Rh, were exchanged in an antiferromagnetic supercell of 84 atoms that repeats every 11.9 Å, and all atoms were relaxed in the fixed cell.", "The remaining notes are on the crystal's structure and ground state.", "Without a U, r²SCAN can turn an insulating sulfide or selenide with moments into a metal, as r²SCAN did GaV₄S₈ in our tests, though most such metals had no gap in HSE06 either."], "caution": "The crystal's structure or ground state is in some doubt; see the notes after the results.", "values": {"energy_to_exchange_two_nearby_atoms_eV": 0.62}, "structure": {"origin_choice": 2, "cell": {"a": 9.682}, "sites": [["Ni", "8a", 0.125, 0.125, 0.125], ["Rh", "16d", 0.5, 0.5, 0.5], ["S", "32e", 0.2554, 0.2554, 0.2554]], "relaxed_in": "r²SCAN", "starting_structure": "a calculated one from the Materials Project"}, "ground_state": {"method": "r²SCAN", "program": "dft", "energy_above_hull_meV_per_atom": 0, "magnetic_order": "antiferromagnetic"}, "notes_on_the_results": {"notes": ["The cheapest pair is Ni–Rh (4.01 Å), whose exchange takes 0.62 eV.", "The mean distance to the atoms that were nearest to each site goes from 2.19 to 2.25 Å with Rh on Ni's site (4 S) and from 2.37 to 2.31 Å with Ni on Rh's site (6 S).", "The exchanged atoms' moments: Ni −0.3 μB, against −0.5 on its own site. Each is counted in a sphere whose size follows the atom's shortest bond, so part of a change can come from that. It has a net moment of 0.64 μB.", "A learned potential (PET-OMat) gave DFT its first guesses, and found no other low minimum by pushing the atoms around this pair, leaving aside any in which it goes back. Also relaxed: another Ni–Rh (4.01 Å), 0.02 eV higher.", "The remaining notes are on the crystal's structure and ground state.", "Only some starts reach its moments, and DFT often gives such a metal moments that the real one lacks, so this one's may not be real."]}, "run_times": {"this_property": ["The learned potential PET-OMat, relaxations of a supercell with an antisite pair (84 atoms, 2 defect positions): 46 s on 16 vCPUs (AMD EPYC).", "r²SCAN relaxation in a fixed cell, 3 runs (84 atoms, 18 k-points, spin-polarised, 4 steps): 2.9 to 3.1 min each on 16 vCPUs (AMD EPYC), summing to 8.9 min.", "r²SCAN single point, 12 runs (spin-polarised): from 24 s (28 atoms, 54 k-points) to 11 min (84 atoms, 5×5×5 k-mesh) on 16 vCPUs (AMD EPYC), summing to 40 min.", "Together these used 13 vCPU-hours.", "Its runs, timed or not, include those on the perfect crystal."]}}